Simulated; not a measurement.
{"material": "GaAs₀.₃₇₅Sb₀.₆₂₅/Ge₀.₉₆₈₇₅Sn₀.₀₃₁₂₅ on GaAs₀.₆₈₇₅Sb₀.₃₁₂₅(110)", "family": "junctions between semiconductors of different families", "design": {"substrate": "GaAs0.6875Sb0.3125", "face": "110", "first": "GaAs0.375Sb0.625", "second": "Ge0.96875Sn0.03125"}, "junction": "GaAs₀.₃₇₅Sb₀.₆₂₅/Ge₀.₉₆₈₇₅Sn₀.₀₃₁₂₅ on GaAs₀.₆₈₇₅Sb₀.₃₁₂₅(110)", "substrate": "GaAs0.6875Sb0.3125", "face": "110", "method": "VASP. Each layer is strained to the substrate's lattice and relaxed in r²SCAN+rVV10. Its band edges are HSE06's, plus the shift that spin–orbit coupling gives the valence edge in r²SCAN. A superlattice of the two, relaxed in r²SCAN, lines them up. An alloy's conduction edge is the centre of its lowest unfolded valley. Its valence edge comes from the centre of its cell's three top levels, split again by the standard three-band formula, with its parents' calculated splitting under this strain and the cell's own strength of spin–orbit coupling.", "check_against_measurements": {"summary": "Against 14 measured junctions between families, the barrier for holes missed by 0.38 eV on average and by up to 0.75. Ten have germanium or its tin alloy as one side, six of them from one laboratory, and all ten steps came out too large in size. Only two join a III–V to a II–VI, and both came out about 0.2 eV too small. The other two, with silicon and copper chloride, came out 0.6 eV too small, and silicon-rich layers were left out of these rules after that was seen. Ten were measured on (001), where the offset depends on the interface's make-up, and all were calculated on (110). Barriers for electrons missed by 0.34 on average, their changes were no better than predicting none, and the gaps weren't scored.", "properties": {"barrier for holes": {"bar": "missed, with values 0.38 eV off on average against a bar of 0.34, though its error in a change is 0.17 where predicting no change has 0.49", "least_change_taken_as_resolved": "0.65 eV"}}, "failed": {"barrier for electrons": "an error in a change of 0.34 eV, against a bar of 0.17 and 0.33 for predicting no change"}}, "limits": "The atoms are at rest and the interfaces abrupt. Each layer is taken as coherent and uniform, whether or not it could be grown so. This method's gaps are mostly too small, by up to about 0.3 eV in cubic III–V compounds, 0.5 in cubic II–VI ones and 0.9 in ZnO, so it can close a narrow gap that is really open. Real interfaces between families mix and dope each other, which is left out. Against the centre of the top levels in cells of 256 atoms, in r²SCAN without spin–orbit coupling, an alloy's valence edge was mostly within 0.04 eV, but up to 0.12 too low in alloys of very unlike anions, whose highest, partly localised level lay up to 0.18 above it. The small cell also mixes the valleys, so the conduction edge can lie 0.3 eV above the cell's lowest level, and is then uncertain by about 0.1.", "definition": "A barrier is the step in energy that a carrier meets in passing from the first layer into the second, as the mean of the superlattice's two interfaces. For electrons it is the second layer's conduction edge less the first's, and for holes the first layer's valence edge less the second's.", "barriers_eV": {"HSE06": {"electrons": -0.504, "holes": -0.164}, "HSE06 with spin–orbit coupling": {"electrons": -0.504, "holes": -0.059}}, "alignment_as_calculated": "of type I, with both carriers in the second layer, though its smaller barrier is near enough to zero for the method's error to change the type", "first_layer": {"material": "GaAs0.375Sb0.625", "cell": "one special quasirandom structure of 32 atoms", "unstrained_a_by_Vegards_law_A": 5.937, "mean_strain_in_plane_percent": -2.41, "strain_along_growth_axis_percent": 1.6, "mean_tensile_stress_in_plane_GPa": -3.4, "mean_bond_lengths_A": {"Ga–As": 2.459, "Ga–Sb": 2.598}, "band_gap_eV": {"HSE06": 0.856, "HSE06 with spin–orbit coupling": 0.701}, "HSE06_valleys_above_conduction_edge_eV": {"Γ": [0.0], "L": [0.45, 0.44, 0.01, 0.01], "X": [0.68, 0.68, 0.2], "Δ": [0.56, 0.56, 0.21]}, "splitting_of_top_two_valence_bands_from_its_parents_under_this_strain_eV": 0.167, "small_cells_own_highest_level_above_the_valence_edge_eV": 0.035, "structure_before_relaxing": {"cell_A": [[8.194, 0.0, 0.0], [0.0, 11.588, 0.0], [0.0, 0.0, 8.52]], "symbols": ["Ga", "As", "Ga", "As", "Ga", "Sb", "Ga", "As", "Ga", "Sb", "Ga", "Sb", "Ga", "Sb", "Ga", "As", "Ga", "As", "Ga", "Sb", "Ga", "Sb", "Ga", "As", "Ga", "Sb", "Ga", "Sb", "Ga", "Sb", "Ga", "Sb"], "positions_A": [[0.0, 0.0, 1.065], [0.0, 1.448, 3.195], [2.048, 2.897, 3.195], [2.048, 4.346, 1.065], [0.0, 0.0, 5.325], [0.0, 1.448, 7.455], [2.048, 2.897, 7.455], [2.048, 4.346, 5.325], [0.0, 5.794, 1.065], [0.0, 7.242, 3.195], [2.048, 8.691, 3.195], [2.048, 10.14, 1.065], [0.0, 5.794, 5.325], [0.0, 7.242, 7.455], [2.048, 8.691, 7.455], [2.048, 10.14, 5.325], [4.097, 0.0, 1.065], [4.097, 1.448, 3.195], [6.145, 2.897, 3.195], [6.145, 4.346, 1.065], [4.097, 0.0, 5.325], [4.097, 1.448, 7.455], [6.145, 2.897, 7.455], [6.145, 4.346, 5.325], [4.097, 5.794, 1.065], [4.097, 7.242, 3.195], [6.145, 8.691, 3.195], [6.145, 10.14, 1.065], [4.097, 5.794, 5.325], [4.097, 7.242, 7.455], [6.145, 8.691, 7.455], [6.145, 10.14, 5.325]]}, "structure_after_relaxing": {"cell_A": [[8.194, 0.0, 0.0], [0.0, 11.588, 0.0], [0.0, 0.0, 8.531]], "symbols": ["Ga", "As", "Ga", "As", "Ga", "Sb", "Ga", "As", "Ga", "Sb", "Ga", "Sb", "Ga", "Sb", "Ga", "As", "Ga", "As", "Ga", "Sb", "Ga", "Sb", "Ga", "As", "Ga", "Sb", "Ga", "Sb", "Ga", "Sb", "Ga", "Sb"], "positions_A": [[0.006, 0.152, 1.186], [0.027, 1.498, 3.241], [2.048, 2.91, 3.212], [2.048, 4.265, 1.095], [0.099, 0.051, 5.233], [0.031, 1.463, 7.443], [2.048, 3.052, 7.466], [2.048, 4.267, 5.312], [0.117, 5.732, 1.075], [0.04, 7.165, 3.23], [2.048, 8.769, 3.309], [2.049, 10.167, 1.093], [0.006, 5.628, 5.318], [0.036, 7.18, 7.429], [2.048, 8.82, 7.336], [2.048, 10.19, 5.287], [4.091, 0.152, 1.186], [4.07, 1.498, 3.241], [6.145, 2.834, 3.295], [6.145, 4.283, 1.078], [3.998, 0.051, 5.233], [4.066, 1.463, 7.443], [6.145, 2.961, 7.343], [6.145, 4.276, 5.295], [3.98, 5.732, 1.075], [4.057, 7.165, 3.23], [6.145, 8.648, 3.195], [6.145, 10.176, 1.104], [4.091, 5.628, 5.318], [4.061, 7.18, 7.429], [6.145, 8.712, 7.464], [6.145, 10.167, 5.293]]}}, "second_layer": {"material": "Ge0.96875Sn0.03125", "cell": "one special quasirandom structure of 32 atoms", "unstrained_a_by_Vegards_law_A": 5.678, "mean_strain_in_plane_percent": 2.04, "strain_along_growth_axis_percent": -0.7, "mean_tensile_stress_in_plane_GPa": 3.2, "mean_bond_lengths_A": {"Ge–Ge": 2.48, "Ge–Sn": 2.6}, "band_gap_eV": {"HSE06": 0.187, "HSE06 with spin–orbit coupling": 0.137}, "HSE06_valleys_above_conduction_edge_eV": {"Γ": [0.0], "L": [0.12, 0.12, 0.4, 0.4], "Δ": [0.67, 0.67, 0.73], "X": [0.85, 0.85, 0.76]}, "splitting_of_top_two_valence_bands_from_its_parents_under_this_strain_eV": 0.188, "small_cells_own_highest_level_above_the_valence_edge_eV": -0.004, "structure_before_relaxing": {"cell_A": [[8.194, 0.0, 0.0], [0.0, 11.588, 0.0], [0.0, 0.0, 7.933]], "symbols": ["Ge", "Ge", "Ge", "Ge", "Ge", "Ge", "Ge", "Ge", "Ge", "Ge", "Ge", "Ge", "Ge", "Ge", "Ge", "Ge", "Ge", "Ge", "Ge", "Ge", "Ge", "Ge", "Ge", "Ge", "Ge", "Ge", "Ge", "Ge", "Ge", "Sn", "Ge", "Ge"], "positions_A": [[0.0, 0.0, 0.992], [0.0, 1.448, 2.975], [2.048, 2.897, 2.975], [2.048, 4.346, 0.992], [0.0, 0.0, 4.958], [0.0, 1.448, 6.941], [2.048, 2.897, 6.941], [2.048, 4.346, 4.958], [0.0, 5.794, 0.992], [0.0, 7.242, 2.975], [2.048, 8.691, 2.975], [2.048, 10.14, 0.992], [0.0, 5.794, 4.958], [0.0, 7.242, 6.941], [2.048, 8.691, 6.941], [2.048, 10.14, 4.958], [4.097, 0.0, 0.992], [4.097, 1.448, 2.975], [6.145, 2.897, 2.975], [6.145, 4.346, 0.992], [4.097, 0.0, 4.958], [4.097, 1.448, 6.941], [6.145, 2.897, 6.941], [6.145, 4.346, 4.958], [4.097, 5.794, 0.992], [4.097, 7.242, 2.975], [6.145, 8.691, 2.975], [6.145, 10.14, 0.992], [4.097, 5.794, 4.958], [4.097, 7.242, 6.941], [6.145, 8.691, 6.941], [6.145, 10.14, 4.958]]}, "structure_after_relaxing": {"cell_A": [[8.194, 0.0, 0.0], [0.0, 11.588, 0.0], [0.0, 0.0, 7.974]], "symbols": ["Ge", "Ge", "Ge", "Ge", "Ge", "Ge", "Ge", "Ge", "Ge", "Ge", "Ge", "Ge", "Ge", "Ge", "Ge", "Ge", "Ge", "Ge", "Ge", "Ge", "Ge", "Ge", "Ge", "Ge", "Ge", "Ge", "Ge", "Ge", "Ge", "Sn", "Ge", "Ge"], "positions_A": [[-0.0, 0.015, 1.014], [0.0, 1.46, 2.99], [2.031, 2.867, 2.99], [2.034, 4.331, 1.012], [0.0, 0.015, 4.966], [-0.0, 1.458, 6.977], [2.049, 2.887, 6.977], [2.034, 4.331, 4.968], [0.0, 5.789, 0.998], [-0.0, 7.251, 2.99], [2.048, 8.678, 2.99], [2.031, 10.171, 1.012], [-0.0, 5.789, 4.983], [-0.0, 7.262, 6.977], [1.962, 8.759, 6.977], [2.031, 10.171, 4.968], [4.097, -0.008, 0.997], [4.097, 1.456, 2.99], [6.162, 2.866, 2.99], [6.16, 4.331, 1.012], [4.097, -0.008, 4.983], [4.097, 1.456, 6.977], [6.145, 2.887, 6.977], [6.16, 4.331, 4.968], [4.097, 5.707, 1.077], [4.097, 7.236, 2.99], [6.146, 8.678, 2.99], [6.163, 10.171, 1.012], [4.097, 5.707, 4.904], [4.097, 7.259, 6.977], [6.232, 8.759, 6.977], [6.163, 10.171, 4.968]]}}, "superlattice_before_relaxing": {"cell_A": [[8.194, 0.0, 0.0], [0.0, 11.588, 0.0], [0.0, 0.0, 33.009]], "symbols": ["Ga", "As", "Ga", "As", "Ga", "Sb", "Ga", "As", "Ga", "Sb", "Ga", "Sb", "Ga", "Sb", "Ga", "As", "Ga", "As", "Ga", "Sb", "Ga", "Sb", "Ga", "As", "Ga", "Sb", "Ga", "Sb", "Ga", "Sb", "Ga", "Sb", "Ga", "As", "Ga", "As", "Ga", "Sb", "Ga", "As", "Ga", "Sb", "Ga", "Sb", "Ga", "Sb", "Ga", "As", "Ga", "As", "Ga", "Sb", "Ga", "Sb", "Ga", "As", "Ga", "Sb", "Ga", "Sb", "Ga", "Sb", "Ga", "Sb", "Ge", "Ge", "Ge", "Ge", "Ge", "Ge", "Ge", "Ge", "Ge", "Ge", "Ge", "Ge", "Ge", "Ge", "Ge", "Ge", "Ge", "Ge", "Ge", "Ge", "Ge", "Ge", "Ge", "Ge", "Ge", "Ge", "Ge", "Ge", "Ge", "Sn", "Ge", "Ge", "Ge", "Ge", "Ge", "Ge", "Ge", "Ge", "Ge", "Ge", "Ge", "Ge", "Ge", "Ge", "Ge", "Ge", "Ge", "Ge", "Ge", "Ge", "Ge", "Ge", "Ge", "Ge", "Ge", "Ge", "Ge", "Ge", "Ge", "Ge", "Ge", "Sn", "Ge", "Ge"], "positions_A": [[0.006, 0.152, 1.186], [0.027, 1.498, 3.241], [2.048, 2.91, 3.212], [2.048, 4.265, 1.095], [0.099, 0.051, 5.233], [0.031, 1.463, 7.443], [2.048, 3.052, 7.466], [2.048, 4.267, 5.312], [0.117, 5.732, 1.075], [0.04, 7.165, 3.23], [2.048, 8.769, 3.309], [2.049, 10.167, 1.093], [0.006, 5.628, 5.318], [0.036, 7.18, 7.429], [2.048, 8.82, 7.336], [2.048, 10.19, 5.287], [4.091, 0.152, 1.186], [4.07, 1.498, 3.241], [6.145, 2.834, 3.295], [6.145, 4.283, 1.078], [3.998, 0.051, 5.233], [4.066, 1.463, 7.443], [6.145, 2.961, 7.343], [6.145, 4.276, 5.295], [3.98, 5.732, 1.075], [4.057, 7.165, 3.23], [6.145, 8.648, 3.195], [6.145, 10.176, 1.104], [4.091, 5.628, 5.318], [4.061, 7.18, 7.429], [6.145, 8.712, 7.464], [6.145, 10.167, 5.293], [0.006, 0.152, 9.716], [0.027, 1.498, 11.771], [2.048, 2.91, 11.743], [2.048, 4.265, 9.626], [0.099, 0.051, 13.763], [0.031, 1.463, 15.974], [2.048, 3.052, 15.996], [2.048, 4.267, 13.843], [0.117, 5.732, 9.606], [0.04, 7.165, 11.761], [2.048, 8.769, 11.84], [2.049, 10.167, 9.624], [0.006, 5.628, 13.849], [0.036, 7.18, 15.96], [2.048, 8.82, 15.867], [2.048, 10.19, 13.817], [4.091, 0.152, 9.716], [4.07, 1.498, 11.771], [6.145, 2.834, 11.826], [6.145, 4.283, 9.608], [3.998, 0.051, 13.763], [4.066, 1.463, 15.974], [6.145, 2.961, 15.873], [6.145, 4.276, 13.825], [3.98, 5.732, 9.606], [4.057, 7.165, 11.761], [6.145, 8.648, 11.726], [6.145, 10.176, 9.634], [4.091, 5.628, 13.849], [4.061, 7.18, 15.96], [6.145, 8.712, 15.995], [6.145, 10.167, 13.824], [8.194, 0.015, 18.075], [0.0, 1.46, 20.051], [2.031, 2.867, 20.051], [2.034, 4.331, 18.073], [8.194, 0.015, 22.027], [8.194, 1.458, 24.038], [2.049, 2.887, 24.038], [2.034, 4.331, 22.029], [8.194, 5.789, 18.059], [8.194, 7.251, 20.051], [2.048, 8.678, 20.051], [2.031, 10.171, 18.073], [8.194, 5.789, 22.044], [8.194, 7.262, 24.038], [1.962, 8.759, 24.038], [2.031, 10.171, 22.029], [4.097, 11.58, 18.058], [4.097, 1.456, 20.051], [6.162, 2.866, 20.051], [6.16, 4.331, 18.073], [4.097, 11.58, 22.044], [4.097, 1.456, 24.038], [6.145, 2.887, 24.038], [6.16, 4.331, 22.029], [4.097, 5.707, 18.138], [4.097, 7.236, 20.051], [6.146, 8.678, 20.051], [6.163, 10.171, 18.073], [4.097, 5.707, 21.965], [4.097, 7.259, 24.038], [6.232, 8.759, 24.038], [6.163, 10.171, 22.029], [8.194, 0.015, 26.049], [0.0, 1.46, 28.025], [2.031, 2.867, 28.025], [2.034, 4.331, 26.047], [8.194, 0.015, 30.001], [8.194, 1.458, 32.012], [2.049, 2.887, 32.012], [2.034, 4.331, 30.003], [8.194, 5.789, 26.033], [8.194, 7.251, 28.025], [2.048, 8.678, 28.025], [2.031, 10.171, 26.047], [8.194, 5.789, 30.018], [8.194, 7.262, 32.012], [1.962, 8.759, 32.012], [2.031, 10.171, 30.003], [4.097, 11.58, 26.032], [4.097, 1.456, 28.025], [6.162, 2.866, 28.025], [6.16, 4.331, 26.047], [4.097, 11.58, 30.018], [4.097, 1.456, 32.012], [6.145, 2.887, 32.012], [6.16, 4.331, 30.003], [4.097, 5.707, 26.112], [4.097, 7.236, 28.025], [6.146, 8.678, 28.025], [6.163, 10.171, 26.047], [4.097, 5.707, 29.939], [4.097, 7.259, 32.012], [6.232, 8.759, 32.012], [6.163, 10.171, 30.003]]}, "superlattice_after_relaxing": {"cell_A": [[8.194, 0.0, 0.0], [0.0, 11.588, 0.0], [0.0, 0.0, 33.009]], "symbols": ["Ga", "As", "Ga", "As", "Ga", "Sb", "Ga", "As", "Ga", "Sb", "Ga", "Sb", "Ga", "Sb", "Ga", "As", "Ga", "As", "Ga", "Sb", "Ga", "Sb", "Ga", "As", "Ga", "Sb", "Ga", "Sb", "Ga", "Sb", "Ga", "Sb", "Ga", "As", "Ga", "As", "Ga", "Sb", "Ga", "As", "Ga", "Sb", "Ga", "Sb", "Ga", "Sb", "Ga", "As", "Ga", "As", "Ga", "Sb", "Ga", "Sb", "Ga", "As", "Ga", "Sb", "Ga", "Sb", "Ga", "Sb", "Ga", "Sb", "Ge", "Ge", "Ge", "Ge", "Ge", "Ge", "Ge", "Ge", "Ge", "Ge", "Ge", "Ge", "Ge", "Ge", "Ge", "Ge", "Ge", "Ge", "Ge", "Ge", "Ge", "Ge", "Ge", "Ge", "Ge", "Ge", "Ge", "Ge", "Ge", "Sn", "Ge", "Ge", "Ge", "Ge", "Ge", "Ge", "Ge", "Ge", "Ge", "Ge", "Ge", "Ge", "Ge", "Ge", "Ge", "Ge", "Ge", "Ge", "Ge", "Ge", "Ge", "Ge", "Ge", "Ge", "Ge", "Ge", "Ge", "Ge", "Ge", "Ge", "Ge", "Sn", "Ge", "Ge"], "positions_A": [[0.001, 0.229, 1.116], [0.026, 1.437, 3.262], [2.038, 2.855, 3.234], [2.017, 4.206, 1.104], [0.096, -0.017, 5.238], [0.028, 1.407, 7.442], [2.047, 2.996, 7.458], [2.05, 4.23, 5.317], [0.11, 5.755, 0.95], [0.045, 7.097, 3.191], [2.045, 8.719, 3.315], [2.031, 10.203, 1.144], [0.006, 5.589, 5.311], [0.035, 7.131, 7.433], [2.048, 8.767, 7.351], [2.05, 10.13, 5.299], [4.097, 0.196, 1.084], [4.066, 1.439, 3.225], [6.15, 2.768, 3.331], [6.165, 4.238, 1.129], [3.997, -0.006, 5.22], [4.068, 1.409, 7.434], [6.146, 2.911, 7.352], [6.144, 4.236, 5.31], [3.977, 5.656, 1.086], [4.052, 7.098, 3.243], [6.147, 8.588, 3.166], [6.164, 10.196, 1.115], [4.091, 5.591, 5.348], [4.06, 7.132, 7.457], [6.144, 8.663, 7.461], [6.141, 10.101, 5.277], [0.005, 0.096, 9.713], [0.029, 1.448, 11.759], [2.047, 2.862, 11.722], [2.047, 4.214, 9.614], [0.093, 0.006, 13.749], [0.017, 1.434, 15.957], [2.047, 3.046, 16.011], [2.047, 4.196, 13.825], [0.116, 5.682, 9.614], [0.043, 7.111, 11.78], [2.048, 8.726, 11.86], [2.048, 10.112, 9.635], [0.001, 5.561, 13.868], [0.017, 7.183, 15.949], [2.049, 8.838, 15.948], [2.048, 10.145, 13.84], [4.091, 0.096, 9.707], [4.067, 1.448, 11.758], [6.146, 2.775, 11.828], [6.145, 4.232, 9.619], [4.003, 0.006, 13.751], [4.079, 1.437, 15.962], [6.146, 3.011, 16.0], [6.146, 4.193, 13.851], [3.979, 5.678, 9.624], [4.053, 7.111, 11.78], [6.145, 8.593, 11.734], [6.145, 10.119, 9.636], [4.095, 5.556, 13.859], [4.079, 7.185, 15.921], [6.144, 8.755, 16.059], [6.146, 10.12, 13.824], [8.195, -0.058, 18.136], [-0.003, 1.511, 20.026], [2.039, 2.913, 20.017], [2.05, 4.398, 18.048], [8.194, 0.079, 22.022], [8.196, 1.512, 24.04], [2.05, 2.938, 24.041], [2.031, 4.366, 22.015], [8.197, 5.778, 18.178], [8.191, 7.318, 20.086], [2.048, 8.727, 20.045], [2.052, 10.146, 18.023], [8.195, 5.829, 22.049], [8.196, 7.305, 24.038], [1.961, 8.808, 24.025], [2.028, 10.229, 22.017], [4.096, 11.543, 18.151], [4.099, 1.51, 20.063], [6.154, 2.924, 20.008], [6.143, 4.392, 18.023], [4.097, 11.632, 22.053], [4.097, 1.508, 24.045], [6.146, 2.936, 24.028], [6.163, 4.368, 22.007], [4.093, 5.787, 18.141], [4.099, 7.313, 20.048], [6.146, 8.733, 20.079], [6.141, 10.142, 18.062], [4.096, 5.74, 21.933], [4.096, 7.3, 24.012], [6.234, 8.805, 24.04], [6.167, 10.23, 22.042], [8.196, 0.066, 26.05], [-0.001, 1.502, 28.04], [2.035, 2.907, 28.049], [2.036, 4.376, 26.06], [8.199, 0.058, 30.026], [8.202, 1.502, 32.036], [2.047, 2.914, 31.981], [2.038, 4.414, 30.008], [8.196, 5.835, 26.031], [8.194, 7.308, 28.008], [2.049, 8.728, 28.011], [2.033, 10.222, 26.037], [8.198, 5.854, 29.993], [8.22, 7.256, 32.02], [1.967, 8.751, 31.941], [2.033, 10.225, 29.987], [4.098, 11.631, 26.038], [4.101, 1.497, 28.042], [6.163, 2.914, 28.02], [6.16, 4.378, 26.038], [4.093, 11.621, 30.043], [4.088, 1.503, 32.031], [6.146, 2.862, 31.893], [6.161, 4.409, 29.976], [4.098, 5.757, 26.101], [4.101, 7.294, 28.011], [6.148, 8.735, 28.018], [6.164, 10.224, 26.045], [4.1, 5.78, 29.931], [4.083, 7.243, 32.07], [6.237, 8.715, 31.951], [6.164, 10.214, 30.006]]}, "run_times": ["r²SCAN+rVV10 relaxation of a strained layer in VASP, 2 runs (32 atoms): 1,799 to 1,869 s each on 16 vCPUs (AMD EPYC, Intel Xeon).", "r²SCAN and HSE06 levels of a strained layer in VASP, 2 runs (32 atoms): 2,382 to 3,635 s each on 16 vCPUs (AMD EPYC, Intel Xeon).", "r²SCAN levels of a strained layer, without and with spin–orbit coupling, in VASP, 2 runs (32 atoms): 823 to 1,139 s each on 16 vCPUs (AMD EPYC, Intel Xeon).", "r²SCAN relaxation of the superlattice in VASP (128 atoms): 1,767 s on 60 vCPUs (Intel Xeon)."]}